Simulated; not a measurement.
{"formula": "Sr3WN4", "space_group": "Pmn2_1", "property": "point defect", "of": {"defect": "interstitial N"}, "method": {"name": "HSE06 supercell at one k-point, with the atoms held where r²SCAN left them after a search in PBEsol, and corrected for its size", "program": "VASP 6.6.1, with our DFT code for the band gap and the permittivities, and pydefect 0.10.1 for the correction"}, "notes": ["Charges from +3 to −3 were calculated, in a supercell of 64 atoms whose images lie 11.4 Å apart. There, at one mean-value k-point, away from Γ, VASP relaxed 25 defect structures with PBEsol, and then, with r²SCAN, the best at each charge that the defect held. A relaxation stops, often at its first step in the second functional, once it is predicted to gain under 4 meV more in the first or 8 meV in the second, and that gain is counted. One that runs out of steps may have up to 50 meV left. The size correction (after Kumagai and Oba) uses a static permittivity of 8.9 to 11.7 by axis.", "Each charge's spin was chosen at a k-point that splits degenerate levels, and in PBEsol unless another came close there, so a higher one may be the true one. Only its likeliest places were calculated, so a lower one may have been missed. Only the nearest neighbours are listed, so longer bonds may be left out.", "The remaining notes are on the crystal's structure and ground state.", "The gap in r²SCAN is typically 20 to 30% too narrow, by our tests."], "caution": "Some of these results are doubtful; see the notes after them.", "values": {"host_band_gap_eV": 3.13, "stable_charges": [1, 0, -1], "transition_levels": [{"charges": "+1/0", "above_valence_band_eV": 0.72, "below_conduction_band_eV": 2.41}, {"charges": "0/-1", "above_valence_band_eV": 1.94, "below_conduction_band_eV": 1.19}]}, "structure": {"cell": {"a": 7.922, "b": 6.885, "c": 5.69}, "sites": [["Sr", "2a", 0, 0.1437, 0], ["Sr", "4b", 0.2433, 0.3255, 0.4989], ["W", "2a", 0, 0.821, 0.4662], ["N", "2a", 0, 0.0878, 0.5459], ["N", "2a", 0, 0.8161, 0.142], ["N", "4b", 0.2023, 0.692, 0.5525]], "relaxed_in": "r²SCAN", "starting_structure": "a calculated one from the Open Quantum Materials Database"}, "ground_state": {"method": "r²SCAN", "program": "our DFT code", "energy_above_hull_meV_per_atom": 49, "magnetic_order": "none"}, "notes_on_the_results": {"notes": ["VASP then ran HSE06 on five of the defect's structures and on the perfect cell, with the atoms held. Those are the states that were stable in r²SCAN or might become so, and the hybrid hasn't tested any other charge. The valence-band top is the perfect cell's highest level, moved by r²SCAN's step from its k-point to the true top, and the gap of 3.1 eV is HSE06's by our DFT code. These values leave out spin–orbit coupling, which hardly changes the ground state's gap.", "As the Fermi level rises through the gap, the defect's charge goes from +1 to 0, then −1. (+1/0) lies 0.72 eV above the valence-band top and 2.41 eV below the conduction-band bottom. (0/−1) lies 1.94 eV above the valence-band top and 1.19 eV below the conduction-band bottom.", "Counting from the valence-band top, the study from r²SCAN's energies, in the same gap, has (+1/0) at 0.75 eV; (0/−1) at 1.85 eV.", "At a charge of −1, it has 1 N at 1.55 Å. At a charge of 0, with one unpaired electron and 86% of the atoms' spin on two N, it has 1 N at 1.40 Å. At a charge of +1, with two unpaired electrons and 81% of the atoms' spin on three N, it has 1 N at 1.35 Å.", "At a charge of +1, HSE06 leaves a force of 1.8 eV/Å, net of any in the perfect cell, on an atom, so that state might gain up to some tenths of an eV by relaxing.", "HSE06 often makes so wide a gap too narrow, by a few tenths of an eV or, in the widest, by over 2 eV, so levels may lie further from one edge or both than is given, and one just inside the true gap may be missed.", "The remaining notes are on the crystal's structure and ground state.", "The crystal lies 49 meV per atom above another structure of this formula, one built by analogy with a form of Sr₃MoN₄, in space group C2/c."], "on_the_method": {"known_error": "This sort of defect wasn't checked systematically, but donors' levels deeper than 0.1 eV were 0.3 eV from measured ones on average, and anion vacancies' 0.5 eV."}}, "run_times": {"this_property": ["Our DFT code, r²SCAN single point (16 atoms, 36 k-points): 10 s on 4 vCPUs (AMD EPYC).", "Our DFT code, HSE06 single point with band energies (16 atoms, 36 k-points, bands at 1 k-point): 65 s on 16 vCPUs (AMD EPYC).", "Our DFT code, r²SCAN single point with band energies (16 atoms, 90 k-points, bands at 4 k-points): 20 s on 4 vCPUs (AMD EPYC).", "Our DFT code, r²SCAN DFPT Γ-point phonons, permittivity and Born charges with their ground state (16 atoms, 48 k-points, further k-points of its own for the field's response): 57 s on 16 vCPUs (AMD EPYC).", "pydefect, finite-size charge corrections, 33 runs: 2 to 3 s each on 4 vCPUs (AMD EPYC), summing to 73 s.", "Its runs, timed or not, include those on the perfect crystal, and the semilocal search for the defect's structures."]}}